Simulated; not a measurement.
{"formula": "Sr6AlSb2", "space_group": "P-62m", "property": "electric field gradients and quadrupole couplings", "method": {"name": "r²SCAN+rVV10", "program": "dft", "known_error": "In our tests on 74 crystals, none a known magnet or with a U, 83 quadrupole couplings lay typically 10% from the measured ones, but small ones can be far off, and in four salts with nearly degenerate d orbitals Fe's Mössbauer splittings were mostly 1.6 to 3 times too large."}, "notes": ["The gradients are for atoms at rest. Vzz is the tensor's principal value of largest size. A coupling is the size of eQVzz/h, for the isotope's tabulated quadrupole moment Q (Stone, IAEA, INDC(NDS)-0833, 2021). A site's number counts its element's sites in the structure's order.", "Spin–orbit coupling is left out, which can move the gradients at and beside Sb. In our tests it moved some heavy elements' by next to nothing, and Bi's in Bi₂Se₃ by over half.", "The gradients are those of the magnetic state, whose order, uneven filling of the orbitals or slight distortion can give a site a gradient or an asymmetry that the structure's symmetry forbids. Where it makes a site's atoms differ, the largest is given. An NQR line leaves out the hyperfine field of that order, which would split it."], "caution": "Some of these results are doubtful; see the notes after them.", "structure": {"cell": {"a": 8.71, "c": 5.119}, "sites": [["Sr", "3f", 0.4125, 0, 0], ["Sr", "3g", 0.7463, 0, 0.5], ["Al", "1a", 0, 0, 0], ["Sb", "2d", "1/3", "2/3", 0.5]], "relaxed_in": "r²SCAN+rVV10", "starting_structure": "a calculated one from the Alexandria database"}, "values": {"sites": {"Sr1": {"Vzz_1e21_V_per_m2": 0.93, "asymmetry": 0.81, "isotope": "87Sr", "quadrupole_coupling_size_MHz": 6.83, "highest_NQR_line_MHz": 1.08}, "Sr2": {"Vzz_1e21_V_per_m2": 4.36, "asymmetry": 0.22, "isotope": "87Sr", "quadrupole_coupling_size_MHz": 32.1, "highest_NQR_line_MHz": 5.34}, "Al": {"Vzz_1e21_V_per_m2": -2.69, "asymmetry": 0.0, "isotope": "27Al", "quadrupole_coupling_size_MHz": 9.52, "highest_NQR_line_MHz": 2.86}, "Sb": {"Vzz_1e21_V_per_m2": 5.08, "asymmetry": 0.0, "Vzz_axis": "along c", "isotope": "121Sb", "quadrupole_coupling_size_MHz": 66.8, "highest_NQR_line_MHz": 20.0}}}, "ground_state": {"method": "r²SCAN+rVV10", "program": "dft", "energy_above_hull_meV_per_atom": 42, "magnetic_order": "ferromagnetic", "kind_of_order_is_decided_in_this_method": false}, "notes_on_the_results": {"notes": ["By Löwdin's projections, Sb's p orbital along the axis of Vzz holds 1.32 electrons, and the two across it 1.34 each on average. These counts move charge from anions to cations, so they compare only between sites with like neighbours, and to about 0.03 electron. In our tests an imbalance of under 0.2 electron followed the gradient poorly.", "At Sr1, Sr2 and Al, a coarser mesh of k-points may change the gradient by up to a quarter, or by 0.04 × 10²¹ V/m² where it is small.", "Where the asymmetry is near 1, Vzz's sign and axis say little.", "The remaining notes are on the crystal's structure and ground state.", "The magnetic order is undecided, since a rougher run with opposed spins, which are slight within the atomic spheres, ended near or below parallel spins and wasn't followed up. DFT often gives a metal weak moments that the real one lacks, so this one's may not be real."]}, "run_times": {"this_property": ["r²SCAN+rVV10 single point with electric field gradients, 2 runs (9 atoms, spin-polarised): 66 s (832 k-points) and 89 s (1,600 k-points) on 16 vCPUs (AMD EPYC).", "r²SCAN+rVV10 single point (9 atoms, 360 k-points, spin-polarised): 50 s on 16 vCPUs (AMD EPYC).", "Together these used 55 vCPU-minutes."]}}